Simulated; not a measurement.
{"formula": "CdZn4Te4S", "space_group": "Imm2", "property": "point defect", "of": {"defect": "Li on Cd's site"}, "method": {"name": "HSE06 supercell at one k-point, with the atoms held where r²SCAN+rVV10 left them after a search in PBEsol, and corrected for its size", "program": "VASP 6.6.1, with our DFT code for the band gap and the permittivities, and pydefect 0.10.1 for the correction", "known_error": "Only two deep acceptors' levels were checked, which were 0.06 and 0.13 eV deeper than measured."}, "notes": ["Charges from +1 to −1 were calculated, in a supercell of 50 atoms whose images lie 10.5 Å apart. There, at one mean-value k-point, away from Γ, VASP relaxed ten defect structures with PBEsol, and then, with r²SCAN+rVV10, the best at each charge that the defect held. A relaxation stops, often at its first step in the second functional, once it is predicted to gain under 4 meV more in the first or 8 meV in the second, and that gain is counted. One that runs out of steps may have up to 50 meV left. The size correction (after Kumagai and Oba) uses a static permittivity of 10.2 to 10.3 by axis.", "Only the nearest neighbours are listed, so longer bonds may be left out.", "A shallow level's depth isn't the hybrid's own, since the model takes its mass and permittivity from the study in r²SCAN.", "The remaining notes are on the crystal's structure and ground state.", "The gap in r²SCAN+rVV10 is typically 20 to 30% too narrow, by our tests.", "With spin–orbit coupling a gap in r²SCAN+rVV10 is usually too narrow, so it needn't be nearer the real one than the gap without."], "caution": "Some of these results are doubtful; see the notes after them.", "structure": {"cell": {"a": 4.276, "b": 21.19, "c": 6.039}, "sites": [["Cd", "2a", 0, 0, 0], ["Zn", "4d", 0, 0.2031, 0.0543], ["Zn", "4d", 0, 0.4078, 0.0528], ["Te", "4d", 0, 0.1009, 0.3018], ["Te", "4d", 0, 0.3045, 0.3023], ["S", "2b", 0, 0.5, 0.2638]], "relaxed_in": "r²SCAN+rVV10", "starting_structure": "a calculated one, made by putting other elements into a structure from the Materials Project or the Crystallography Open Database and relaxing it with the learned potential PET-OMat"}, "values": {"host_band_gap_eV": 2.01, "stable_charges": [0, -1], "transition_levels": [{"charges": "0/-1", "above_valence_band_eV": 0.05, "below_conduction_band_eV": 1.97, "kind": "shallow acceptor"}]}, "ground_state": {"method": "r²SCAN+rVV10", "program": "our DFT code", "energy_above_hull_meV_per_atom": 28, "magnetic_order": "none"}, "notes_on_the_results": {"notes": ["VASP then ran HSE06 on two of the defect's structures and on the perfect cell, with the atoms held. Those are the states that were stable in r²SCAN or might become so, and the hybrid hasn't tested any other charge. The valence-band top is the perfect cell's highest level, moved by r²SCAN's step from its k-point to the true top, and the gap of 2.0 eV is HSE06's by our DFT code. These values leave out spin–orbit coupling, which narrows the ground state's gap by 0.20 eV.", "As the Fermi level rises through the gap, the defect's charge goes from 0 to −1. (0/−1) is shallow: no deeper state of its hole was found, and a hydrogen-like model with a calculated band mass of 0.37 free-electron masses binds it by roughly 0.047 eV. No positive state was found to be stable in the gap.", "Counting from the valence-band top, the study from r²SCAN+rVV10's energies, in the same gap, has (0/−1) shallow, about 0.047 eV from the valence-band top by a hydrogen-like model.", "At a charge of −1, it has 2 S at 2.45 Å and 2 Te at 2.78 Å, where Cd had 2 S at 2.57 Å and 2 Te at 2.81 Å.", "In HSE06 some of the charge is in a band at a charge of 0, so that state is left out.", "These further numbers aren't settled. A state at a charge of 0 isn't counted, since some of the charge is in a band. If it is counted, then by HSE06's own states, at 0 and −1, (0/−1) lies 0.11 eV above the valence-band top. The energy of so spread a hole depends on the cell. At its one k-point, the perfect crystal's highest filled level lies 0.17 eV below the valence-band top, and the hole gains up to 0.10 eV by exchange with itself."]}, "run_times": {"this_property": ["Our DFT code, r²SCAN single point (10 atoms, 36 k-points): 5 s on 4 vCPUs (AMD EPYC 9R45).", "Our DFT code, r²SCAN single point (10 atoms, 200 k-points): 8 s on 16 vCPUs (Intel Xeon).", "Our DFT code, r²SCAN single point with band energies, 3 runs (10 atoms): from 15 s (36 k-points, bands at 4 k-points) to 32 s (36 k-points, bands at 60 k-points) on 4 vCPUs (Intel Xeon), summing to 68 s.", "Our DFT code, HSE06 single point with band energies (10 atoms, 48 k-points, bands at 1 k-point): 57 s on 16 vCPUs (AMD EPYC).", "Our DFT code, r²SCAN DFPT Γ-point phonons, permittivity and Born charges with their ground state (10 atoms, 64 k-points, 432-point k-mesh for the density and further k-points of its own for the field's response): 7 s on one H100 GPU.", "pydefect, finite-size charge corrections, 10 runs: 2 to 3 s each on 4 vCPUs (AMD EPYC), summing to 27 s.", "Its runs, timed or not, include those on the perfect crystal, and the semilocal search for the defect's structures."]}}